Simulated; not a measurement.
{"formula": "Ba2CePtO6", "space_group": "Fm-3m", "property": "orbital make-up of the electronic states", "method": {"name": "r²SCAN, with Löwdin's projections of the states", "program": "our DFT code", "known_error": "In our tests on 61 crystals, our DFT code and VASP agreed within 0.05 eV on a centre and 1 point on a share nine times in ten, but another choice of orbitals often changes a share by 10 to 60% of itself, and typically moves a centre by 0.1 eV, or by 0.3 for an early metal's d and 0.7 for a metal's p."}, "notes": ["Our DFT code projects the states on free atoms' orbitals, made orthogonal by Löwdin's method, and our own script averages over energy, so counts and shares are approximate.", "A shell's centre is the mean energy of the middle 80% of its filled states, over all its element's atoms, and its marks are the means around their 10% and 90% points. Its count includes its share of the bonds, so a formally empty shell has one too.", "What a shell has below the lowest energy that is counted, as in the 2s bands of N, O and F, is left out, so its count can be short.", "Energies are from the valence-band top, and states are counted down to −12 eV, or −17 for Ba 5p. A shell may have gaps between its marks, so its centre is a mean and needn't be a level. Weight in a distant band can pull a mark far out, and the centre too.", "The shares of the highest filled and the lowest empty state are means over any states that are degenerate with them. Those within 0.3 eV can differ, since a flatter band nearby can outweigh that state.", "The rest of the states lies in shells that aren't named, such as most elements' outer s, or in no orbital, as between the atoms. Most metals' empty p shells aren't projected on, so their neighbours' counts and shares take in part of that weight.", "The empty d shell of Ba is projected on for the shares, and not for the counts.", "The d shells of Ba and Ce are wide enough to take in part of the neighbours' states, so their weight in the filled states can be too high.", "These states are calculated without spin–orbit coupling, which would split Ba 5p, Ce 4f and Pt 5d.", "The remaining notes are on the crystal's structure and ground state.", "In our tests on compounds of Rh, Ir, Pd, Pt or Au with oxygen or a halogen, the gap in r²SCAN was typically 30 to 50% narrower than HSE06's, which may itself be too wide.", "With spin–orbit coupling a gap in r²SCAN is usually too narrow, so it needn't be nearer the real one than the gap without."], "structure": {"cell": {"a": 8.437}, "sites": [["Ba", "8c", 0.25, 0.25, 0.25], ["Ce", "4a", 0, 0, 0], ["Pt", "4b", 0.5, 0.5, 0.5], ["O", "24e", 0.2615, 0, 0]], "relaxed_in": "r²SCAN", "starting_structure": "a measured one from the Crystallography Open Database"}, "values": {"filled_shells": {"Ba 5p": {"electrons_per_atom": 5.9, "centre_eV": -11.65, "lower_mark_eV": -11.9, "upper_mark_eV": -11.0}, "Ce 5d": {"electrons_per_atom": 1.7, "centre_eV": -3.58, "lower_mark_eV": -7.4, "upper_mark_eV": -1.4}, "Ce 4f": {"electrons_per_atom": 1.0, "centre_eV": -2.05, "lower_mark_eV": -4.1, "upper_mark_eV": -0.4}, "Pt 5d": {"electrons_per_atom": 7.5, "centre_eV": -3.64, "lower_mark_eV": -5.8, "upper_mark_eV": -0.3}, "O 2p": {"electrons_per_atom": 4.9, "centre_eV": -2.77, "lower_mark_eV": -5.4, "upper_mark_eV": -1.0}}, "shares_within_0.3_eV_of_the_valence_band_top_percent": {"O 2p": 51, "Pt 5d": 42, "Ba 5d": 3, "Ce 4f": 3, "the rest": 2}, "shares_within_0.3_eV_of_the_conduction_band_bottom_percent": {"Ce 4f": 91, "O 2p": 4, "Pt 5d": 3, "the rest": 1}, "shares_of_the_highest_filled_state_percent": {"O 2p": 54, "Pt 5d": 42, "Ba 5d": 2, "the rest": 1}, "shares_of_the_lowest_empty_state_percent": {"Ce 4f": 99, "Ba 5d": 1}}, "ground_state": {"method": "r²SCAN", "program": "our DFT code", "energy_above_hull_meV_per_atom": 0, "magnetic_order": "none"}, "notes_on_the_results": {"notes": ["The highest energy at which Ba 5p holds most of the states is −11.46 eV, and the next band begins 5.10 eV above that."]}, "run_times": {"this_property": ["Our DFT code, r²SCAN single point with density of states, 2 runs (10 atoms, 5×5×5 k-mesh, 12×12×12 k-mesh for the density of states): 8 to 9 s each on 16 vCPUs (AMD EPYC).", "Of these, the runs added for the analysis of the shells (methods run: r²SCAN) used 2.1 vCPU-minutes.", "Of these, the runs added for the analysis of the band edges (methods run: r²SCAN) used 2.4 vCPU-minutes.", "A calculation may also rest on runs that weren't added for it."]}}